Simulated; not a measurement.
{"fragment": "CH3CCCCH3", "formula": "C5H6", "face": "NiAl(110)", "about": "Part of a network of reactions for the thermal atomic layer deposition of NiAl on itself. The slab was cut from the crystal at rev-vdW-DF2's lattice (a = 2.881 Å), and is 6.2 Å thick, with its lowest 50% of atoms held and Al and Ni outermost. In rev-vdW-DF2 it had the lowest surface energy of 8 endings of 5 low-index faces that aren't polar, each in its smallest cell, at chemical potentials midway between those of the film's equilibria with its two neighbouring solids. In rev-vdW-DF2's tests of this slab with Cl, CO and an adatom, a finer k-mesh than the energies' moved an energy of adsorption by up to 0.02 eV (1.2%), a wider cell (where the site was the same) by 0.01 eV (1.1%), and more held layers by 0.04 eV (2.9%), where the percentages are of those energies' mean size.", "method": "Plane-wave PAW DFT. rev-vdW-DF2 made the structures and vibrations, from starts that learned potentials proposed, and r²SCAN+rVV10, optB88-vdW and RPBE are single points on those structures. optB88-vdW is close kin to rev-vdW-DF2, so their agreement shows little, and RPBE has no dispersion, so it binds large fragments too weakly. A star marks what is adsorbed. Each fragment is alone in its cell on a clean face, where a film that grows is crowded and rough. Energies are electronic, with no zero-point energy unless they say so. The slab is Al32Ni32, with its lowest 32 atoms held, in a cell of 0.94 nm² by 22.5 Å, with a dipole correction. Its k-mesh is 2×2 shifted for structures and 3×3 for energies, which are extrapolated from a Gaussian smearing of 0.2 eV. Each energy had a search for lower electronic states. rev-vdW-DF2's also tested for a magnet, and the other methods have spin only where it found one. Free molecules and solids were relaxed in rev-vdW-DF2 too, in cells and meshes of their own, and each method has one cutoff for them and the slab. Atoms count as bonded within 1.22 times the sum of their covalent radii plus 0.1 Å, and hollows of different stacking aren't told apart. Wavenumbers are with the slab held still, so by the reduced mass the stretch of a bond to one of its atoms is too low, by up to about half where that atom is much the lighter.", "search": "The learned potential PET-MAD relaxed 112 starts, which were made by docking it at random sites. It then tried 96 changes to the lowest. Another learned potential relaxed 144 more starts. DFT relaxed 2 of the proposed structures.", "known_errors": ["Against 9 binding energies of H, O and small molecules on Ru, Rh and Ir, derived from measurements, the mean absolute error was 0.33 eV (29% of the mean size) in rev-vdW-DF2, 0.49 (43%) in r²SCAN+rVV10, 0.33 (29%) in optB88-vdW and 0.29 (25%) in RPBE. In rev-vdW-DF2, all of them were too strong. RPBE's error is mostly that of NH₃ and two alkanes, which it binds too weakly or not at all. In rev-vdW-DF2, 7 differences between them of over 0.2 eV (0.61 on average) were 25% off, and 100% had the right sign. So rev-vdW-DF2 missed our pass mark (0.2 eV and 25%, with differences under 50% off and 85% right in sign). Trends between faces are barely tested. No measured case had a halogen, a precursor or a large ligand, or was on Mo or a compound.", "A random 75 early fragments were searched again, about three times as hard and from another seed. In rev-vdW-DF2 that found a state over 0.1 eV lower (3% of a mean formation energy) in 6 of them, by at most 0.8 eV. The larger ones among them had had about 50 to 65 starts on PET-MAD, where later ones have 112."], "first_starts_that_became_something_else_on_PET-MAD": {"cyclo[C(CH3)C(CH3)C]*": 1}, "formation_energy_eV": {"reaction": "5 CH4(g) → CH3CCCCH3* + 7 H2(g)", "rev-vdW-DF2": 5.32, "r²SCAN+rVV10": 5.81, "optB88-vdW": 5.31, "RPBE": 6.93, "range": "1.62 eV, 28% of their mean size (0.50 eV without RPBE)", "signs": "agree"}, "in_rev-vdW-DF2": {"bonded": "C to 1 Al and 1 Ni (×2); C to 2 Al and 2 Ni", "bonds_to_the_slab_Å": {"C5–Al(s)": [2.02], "C5–Ni(s)": [2.08], "C6–Ni(s)": [2.04, 2.04], "C6–Al(s)": [2.47, 2.47], "C7–Al(s)": [2.02], "C7–Ni(s)": [2.08]}, "own_bonds_Å": {"C1–C5": 1.51, "C5–C6": 1.39, "C6–C7": 1.39, "C7–C8": 1.51}, "bader_charge_e": -1.73, "bader_charges_e": {"C1": 0.04, "C5": -0.7, "C6": -0.46, "C7": -0.7, "C8": 0.04}, "work_function_eV": {"clean": 4.89, "with_it": 4.3}, "d_band_centre_of_the_bonded_atoms_when_clean_eV": -1.53, "largest_move_of_a_slab_atom_Å": 0.2, "wavenumbers_cm-1": "114 128 138 145 161 163 230 288 320 361 365 487 610 758 961 982 995 1034 1051 1181 1345 1349 1417 1420 1425 1427 1525 2905 2906 2968 2969 2980 2981", "poses_and_their_eV_above_it_on_the_structures_mesh": [["C to 1 Al and 1 Ni (×2); C to 2 Al and 2 Ni", 0.0], ["C to 1 Al and 1 Ni (×3)", 0.34]], "structure_Å": "C1 0.00 0.00 2.83; H2 -0.16 1.09 2.80; H3 1.03 -0.18 3.17; H4 -0.69 -0.40 3.60; C5 -0.27 -0.66 1.50; C6 0.09 -1.96 1.18; C7 0.45 -3.26 1.50; C8 0.18 -3.92 2.83; H9 0.87 -3.51 3.59; H10 0.34 -5.01 2.79; H11 -0.86 -3.73 3.17; Al(s) -1.71 -0.67 0.09; Ni(s) 1.05 -0.70 -0.10; Al(s) 1.89 -3.25 0.09; Ni(s) -0.87 -3.21 -0.10"}, "run_times": ["a search for a fragment's poses with the learned potential PET-MAD (75 atoms): 413 s on 16 vCPUs (AMD EPYC).", "relaxations with a learned potential, and not DFT (75 atoms): 30 s on one shared H100.", "rev-vdW-DF2 relaxation of a slab, 3 runs (64 to 75 atoms): 23 to 86 s each on 16 vCPUs (AMD EPYC).", "rev-vdW-DF2 single point on a slab, with a search for lower electronic states, 3 runs (64 to 75 atoms): 11 to 148 s each on 16 vCPUs (AMD EPYC).", "r²SCAN+rVV10 single point on a slab, with a search for lower electronic states, 2 runs (64 to 75 atoms): 71 to 95 s each on 16 vCPUs (AMD EPYC).", "optB88-vdW single point on a slab, with a search for lower electronic states, 2 runs (64 to 75 atoms): 18 to 33 s each on 16 vCPUs (AMD EPYC).", "RPBE single point on a slab, with a search for lower electronic states, 2 runs (64 to 75 atoms): 17 to 24 s each on 16 vCPUs (AMD EPYC).", "rev-vdW-DF2 force constants of an adsorbate by finite differences in the DFT code, 2 runs (75 atoms): 338 to 385 s each on 16 vCPUs (AMD EPYC)."]}